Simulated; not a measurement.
{"formula": "Co6IrPt", "space_group": "P-6m2", "property": "magnetic ground state among collinear orders", "method": {"name": "r²SCAN", "program": "dft", "known_error": "On metals of V to Ni other than oxides and halides in our tests, it told rightly whether a magnet has a net moment or is an antiferromagnet in 82 of 96, made strong magnets' net moments 14% too large on average, and gave moments to 13 of 22 that have no magnetic order. Its competing phases and elements may have used any of our builds. Put on one zero, their energies agreed within 0.13 meV per atom in nine of ten, but about one magnetic run in fifty ended in another state."}, "notes": ["The moments are spins alone, and a site's is that within a sphere whose radius is about 0.4 of its atom's shortest bond.", "A label such as Co1 counts that element's sites, in the structure's order.", "The values with spin–orbit coupling rest on a further run, with no atom moved and the spins started along c. All the others leave it out.", "Moments that are too large can reverse the polarisation's sign, as they do in iron.", "r²SCAN puts the magnetic metals Cr, Fe and Co too low in energy beside many of their compounds, so one that has been made can seem unstable, most of all where that element is among its competing phases.", "In our tests r²SCAN made most magnetic metals' net moments too large, a few by over half. A weak moment can be several times too large, and even a large one may not be real.", "The magnetic orders were compared without spin–orbit coupling, which is strong on Ir, and can change which is lowest."], "caution": "Some of these results are doubtful; see the notes after them.", "structure": {"cell": {"a": 5.168, "c": 4.106}, "sites": [["Co", "3j", 0.507, 0.493, 0], ["Co", "3k", 0.8271, 0.1729, 0.5], ["Ir", "1a", 0, 0, 0], ["Pt", "1d", "1/3", "2/3", 0.5]], "relaxed_in": "r²SCAN", "starting_structure": "a calculated one from the Alexandria database"}, "values": {"magnetic_order": "ferromagnetic", "kind_of_order_is_decided_in_this_method": true, "net_moment_μB_per_formula_unit": 12.5, "magnetisation_T": 1.53, "site_moments_μB": {"Co1": 2.04, "Co2": 2.03, "Ir": 0.74, "Pt": 0.42}, "spin_polarisation_at_fermi_level_percent": -62, "with_spin_orbit": {"sizes_of_spin_moments_μB": {"Co": 2.03, "Ir": 0.72, "Pt": 0.42}, "net_spin_moment_μB_per_formula_unit": 12.43}, "without_it_on_the_same_k_points": {"sizes_of_spin_moments_μB": {"Co": 2.03, "Ir": 0.75, "Pt": 0.42}, "net_spin_moment_μB_per_formula_unit": 12.5}, "list_of_orders": [{"order": "parallel spins", "energy_meV_per_magnetic_atom": 0}, {"order": "spins opposed in none of the Co1–Co1 pairs at 2.48 Å, none of the Co1–Co2 pairs at 2.50 Å and 1/3 of the Co2–Ir pairs at 2.57 Å (0.3 μB on Ir)", "energy_meV_per_magnetic_atom": 90}, {"order": "spins opposed in none of the Co1–Co1 pairs at 2.48 Å, half of the Co1–Co2 pairs at 2.50 Å and half of the Co2–Ir pairs at 2.57 Å (0.3 μB on Ir)", "energy_meV_per_magnetic_atom": 179}]}, "ground_state": {"method": "r²SCAN", "program": "dft", "energy_above_hull_meV_per_atom": 17}, "notes_on_the_results": {"notes": ["By their coarse meshes of k-points, the list's energies can be several meV off.", "The polarisation is averaged over about 0.1 eV, and is negative since it favours the minority spin.", "This is the lowest state found from 13 collinear starts. The list's distances and energies, per Co, are from rougher runs with fewer k-points, on the structure relaxed from parallel spins. With the two compared states relaxed and with the full k-points, the best other state lies 71 meV per Co higher. The list leaves out further states, from +286 up."]}}